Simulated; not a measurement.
{"formula": "CeAg2S3", "space_group": "Cmmm", "property": "effective masses", "method": {"name": "r²SCAN without spin–orbit coupling or phonons, as the bare bands' conductivity masses, averaged over each edge's carriers at 300 K", "program": "The DFT code and BoltzTraP2 26.3.1", "known_error": "Our tests don't cover masses that fail their checks, or that are from a gap under 0.1 eV."}, "notes": ["Carrier masses, by BoltzTraP2 on the DFT code's bands in r²SCAN without spin–orbit coupling, whose gap is 0.08 eV. They are averaged over the carriers in all of a band edge's valleys at 300 K, with one relaxation time. Below, k is in the reciprocal axes of the conventional cell. The figures in these notes are only a guide, and aren't given as values.", "Values are capped at 50 mₑ. A heavier mass is only rough, and the interpolation's noise can make it far too light.", "The remaining notes are on the crystal's structure and ground state.", "r²SCAN leaves the 4f electron of trivalent Ce at the Fermi level, which can make an insulator a metal. A partly filled 4f shell has several states in r²SCAN, and a calculation can end in one that is up to 0.1 eV per atom above the lowest.", "r²SCAN puts Cu's and Ag's filled d levels too high, so such a compound's gap is typically 0.6 to 1.1 eV too narrow, and can close."], "caution": "Some of these results are doubtful; see the notes after them.", "structure": {"cell": {"a": 5.507, "b": 11.962, "c": 4.19}, "sites": [["Ag", "4i", 0, 0.1357, 0], ["Ce", "2c", 0.5, 0, 0.5], ["S", "2d", 0, 0, 0.5], ["S", "4i", 0, 0.3514, 0]], "relaxed_in": "r²SCAN", "starting_structure": "a calculated one, made by putting other elements into a structure from the Materials Project or the Crystallography Open Database and relaxing it with the learned potential PET-OMat"}, "values": {"electron_mass_mₑ": null, "hole_mass_mₑ": null}, "ground_state": {"method": "r²SCAN", "program": "dft", "energy_above_hull_meV_per_atom": 25, "magnetic_order": "none"}, "notes_on_the_results": {"notes": ["Electrons, whose edge lies at the zone-boundary point k = (0.5, 0.5, 0.5): 20.4 mₑ along a, 27.8 along c and 390 along b, with a harmonic mean of 34.3. Their density-of-states mass, with all bands and valleys, is 28.6 mₑ. At the edge's own wavevector, the next band lies 0.06 eV higher. Among the states within 0.1 eV of the edge, that vertical distance falls to zero.", "Holes, whose edge lies at the zone-boundary point k = (0.5, 0.5, 0.5): 0.16 mₑ along a, 0.79 along c and 1.28 along b, with a harmonic mean of 0.36. Their density-of-states mass, with all bands and valleys, is 0.77 mₑ. At the edge's own wavevector, the next band lies 0.90 eV lower. Among the states within 0.1 eV of the edge, that vertical distance falls to about 0.74 eV.", "With a gap under 0.1 eV the masses are unsure, since a slight error in the levels could close it, or change a light mass greatly."]}, "run_times": {"this_property": ["r²SCAN single point with band energies, 3 runs (6 atoms, 160 k-points): from 14 s (bands at 241 k-points) to 27 s (bands at 257 k-points) on 4 vCPUs (Intel Xeon), summing to 57 s.", "r²SCAN single point with band energies, 3 runs (6 atoms, 160 k-points): from 10 s (bands at 278 k-points) to 33 s (bands at 320 k-points) on 16 vCPUs (Intel Xeon), summing to 56 s.", "BoltzTraP2, band interpolation and Boltzmann transport (6 atoms, 8 bands, 831 irreducible k-points): 32 s on 4 vCPUs (AMD EPYC).", "Together these used 21 vCPU-minutes."]}}